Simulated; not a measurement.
{"formula": "K3US4", "space_group": "P2/c", "property": "orbital make-up of the electronic states", "method": {"name": "r²SCAN+rVV10, with Löwdin's projections of the states", "program": "our DFT code", "known_error": "In our tests on 61 crystals, our DFT code and VASP agreed within 0.05 eV on a centre and 1 point on a share nine times in ten, but another choice of orbitals often changes a share by 10 to 60% of itself, and typically moves a centre by 0.1 eV, or by 0.3 for an early metal's d and 0.7 for a metal's p."}, "notes": ["Our DFT code projects the states on free atoms' orbitals, made orthogonal by Löwdin's method, and our own script averages over energy, so counts and shares are approximate.", "A shell's centre is the mean energy of the middle 80% of its filled states, over all its element's atoms, and its marks are the means around their 10% and 90% points. Its count includes its share of the bonds, so a formally empty shell has one too.", "Energies are from the valence-band top, and states are counted down to −12 eV, or −17 for K 3p, U 6d and S 3p. A shell may have gaps between its marks, so its centre is a mean and needn't be a level. Weight in a distant band can pull a mark far out, and the centre too.", "In reality the 5f states of U are much changed by spin–orbit coupling and by correlation, which are left out, so their figures are only a rough guide.", "The shares of the highest filled and the lowest empty state are means over any states that are degenerate with them. Those within 0.3 eV can differ, since a flatter band nearby can outweigh that state.", "The rest of the states lies in shells that aren't named, such as most elements' outer s, or in no orbital, as between the atoms. Most metals' empty p shells aren't projected on, so their neighbours' counts and shares take in part of that weight.", "The d shell of U is wide enough to take in part of the neighbours' states, so its weight in the filled states can be too high.", "The remaining notes are on the crystal's structure and ground state.", "A partly filled 5f shell has several states in r²SCAN, and a calculation can end in one that is up to 0.1 eV per atom above the lowest, with another gap and another ranking of the magnetic orders.", "The ground state's moments on uranium are the spins alone, without the orbital moments that spin–orbit coupling brings. The real moments on uranium, and their order, may be quite different, or they may vanish.", "r²SCAN puts the filled 5f levels of uranium too high and the empty ones too low, so the real gap may be much wider than r²SCAN's.", "With spin–orbit coupling a gap in r²SCAN+rVV10 is usually too narrow, so it needn't be nearer the real one than the gap without.", "r²SCAN+rVV10 can choose the wrong magnetic order, or give one to a crystal that really has none."], "values": {"filled_shells": {"K 3p": {"electrons_per_atom": 6.0, "centre_eV": -12.99, "lower_mark_eV": -13.4, "upper_mark_eV": -12.4}, "U 6d": {"electrons_per_atom": 2.6, "centre_eV": null, "lower_mark_eV": null, "upper_mark_eV": -1.6}, "U 5f": {"electrons_per_atom": 2.8, "centre_eV": -0.82, "lower_mark_eV": -1.8, "upper_mark_eV": 0.0}, "S 3p": {"electrons_per_atom": 4.7, "centre_eV": -1.62, "lower_mark_eV": -2.9, "upper_mark_eV": -0.7}}, "shares_within_0.3_eV_of_the_valence_band_top_percent": {"U 5f": 96, "S 3p": 3}, "shares_within_0.3_eV_of_the_conduction_band_bottom_percent": {"U 5f": 79, "S 3p": 14, "U 6d": 2, "the rest": 4}, "shares_of_the_highest_filled_state_percent": {"U 5f": 95, "S 3p": 5}, "shares_of_the_lowest_empty_state_percent": {"U 5f": 84, "S 3p": 9, "U 6d": 4, "the rest": 4}}, "structure": {"cell": {"a": 7.674, "b": 8.683, "c": 7.171, "beta": 109.56}, "sites": [["K", "2e", 0, 0.1169, 0.25], ["K", "2e", 0, 0.613, 0.25], ["K", "2f", 0.5, 0.3852, 0.25], ["U", "2f", 0.5, 0.8773, 0.25], ["S", "4g", 0.2801, 0.3269, 0.5425], ["S", "4g", 0.3063, 0.0998, 1.0003]], "relaxed_in": "r²SCAN+rVV10", "starting_structure": "a calculated one from the Alexandria database"}, "ground_state": {"method": "r²SCAN+rVV10", "program": "our DFT code", "energy_above_hull_meV_per_atom": 0, "magnetic_order": "antiferromagnetic"}, "notes_on_the_results": {"notes": ["Part of U 6d lies far down, among the s bands, which pull its lower mark down to −11.6 eV, and can pull its centre too, which comes out at −3.98 eV, so neither is given as a value.", "The highest energy at which K 3p holds most of the states is −12.54 eV, and the next band begins 0.45 eV above that."]}, "run_times": {"this_property": ["Our DFT code, r²SCAN+rVV10 single point with density of states (16 atoms, 48 k-points, 448-point k-mesh for the density of states, spin-polarised): 6.3 min on 16 vCPUs (Intel Xeon)."]}}